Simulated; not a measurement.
{"formula": "Mg13Ag3", "space_group": "P-6m2", "property": "Bader charges", "method": {"name": "r²SCAN, with Bader's analysis of the density", "program": "our DFT code", "known_error": "In our tests on over 100 crystals, our DFT code's and VASP's mean charges of an element differed by 0.01 e in the median, and by about 0.3 e at most, in perchlorates, where our DFT code's match a calculation with all the electrons."}, "notes": ["Sites are numbered by element in the order of the structure's list, and are given only where an element's atoms differ by 0.05 e or more.", "A Bader charge is not an oxidation state: in a salt it's usually smaller, and in an alloy it also counts how the atoms share the space.", "Our own script averages the atoms' charges, and gives any maximum of the density on a bond between two like atoms of a non-metal or metalloid to those atoms.", "Electrons between the atoms, as in an electride, count as an atom's unless the density has a maximum there."], "caution": "Some of these results are doubtful; see the notes after them.", "structure": {"cell": {"a": 6.194, "c": 9.843}, "sites": [["Mg", "1a", 0, 0, 0], ["Mg", "3j", 0.497, 0.503, 0], ["Mg", "3k", 0.4945, 0.5055, 0.5], ["Mg", "6n", 0.8362, 0.1638, 0.2564], ["Ag", "1b", 0, 0, 0.5], ["Ag", "2h", "1/3", "2/3", 0.2483]], "relaxed_in": "r²SCAN", "starting_structure": "a calculated one from the Alexandria database"}, "values": {"mean_charges_e": {"Mg": null, "Ag": -4.06}, "charges_of_unlike_sites_e": {"Ag1": -4.91, "Ag2": -3.64}, "mean_basin_volumes_Å3": {"Mg": 10.2, "Ag": 55.4}, "electrons_outside_the_atoms_per_formula_unit": null}, "ground_state": {"method": "r²SCAN", "program": "our DFT code", "energy_above_hull_meV_per_atom": 29, "magnetic_order": "none"}, "notes_on_the_results": {"notes": ["The density has maxima away from the nuclei, whose 2.93 electrons per formula unit belong to no atom.", "Some are so faint that a small change of the density could remove them. Mg has +1.16 e with them and about +0.94 without, so its charge is not settled.", "The basins leave out 9% of the cell, where the density is under 0.001 electrons per bohr³ or belongs to no atom.", "The remaining notes are on the crystal's structure and ground state.", "The crystal's relaxation began in space group Amm2 with 16 atoms in the primitive cell, and ended within 0.03 Å of the higher symmetry of space group P-6m2."]}, "run_times": {"this_property": ["Our DFT code, r²SCAN single point with Bader charges (16 atoms, 320 k-points): 33 s on 16 vCPUs (AMD EPYC)."]}}